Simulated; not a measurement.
{"formula": "Ba2OTe", "space_group": "Cmcm", "property": "orbital make-up of the electronic states", "method": {"name": "r²SCAN+rVV10, with Löwdin's projections of the states", "program": "our DFT code", "known_error": "In our tests on 61 crystals, our DFT code and VASP agreed within 0.05 eV on a centre and 1 point on a share nine times in ten, but another choice of orbitals often changes a share by 10 to 60% of itself, and typically moves a centre by 0.1 eV, or by 0.3 for an early metal's d and 0.7 for a metal's p."}, "notes": ["Our DFT code projects the states on free atoms' orbitals, made orthogonal by Löwdin's method, and our own script averages over energy, so counts and shares are approximate.", "A shell's centre is the mean energy of the middle 80% of its filled states, over all its element's atoms, and its marks are the means around their 10% and 90% points. Its count includes its share of the bonds, so a formally empty shell has one too.", "What a shell has below the lowest energy that is counted, as in the 2s bands of N, O and F, is left out, so its count can be short.", "Energies are from the valence-band top, and states are counted down to −12 eV, or −17 for Ba 5p and Te 5s. A shell may have gaps between its marks, so its centre is a mean and needn't be a level. Weight in a distant band can pull a mark far out, and the centre too.", "The shares of the highest filled and the lowest empty state are means over any states that are degenerate with them. Those within 0.3 eV can differ, since a flatter band nearby can outweigh that state.", "The rest of the states lies in shells that aren't named, such as most elements' outer s, or in no orbital, as between the atoms. Most metals' empty p shells aren't projected on, so their neighbours' counts and shares take in part of that weight.", "The empty d shell of Ba is projected on for the shares, and not for the counts.", "The d shell of Ba is wide enough to take in part of the neighbours' states, so its weight in the filled states can be too high.", "These states are calculated without spin–orbit coupling, which would split Ba 5p and Te 5p.", "The remaining notes are on the crystal's structure and ground state.", "The gap in r²SCAN+rVV10 is typically 20 to 30% too narrow, by our tests."], "caution": "The crystal's structure or ground state is in some doubt; see the notes after the results.", "values": {"filled_shells": {"Ba 5p": {"electrons_per_atom": 5.9, "centre_eV": -12.06, "lower_mark_eV": -12.5, "upper_mark_eV": -11.1}, "O 2p": {"electrons_per_atom": 5.4, "centre_eV": -1.37, "lower_mark_eV": -2.0, "upper_mark_eV": -0.7}, "Te 5s": {"electrons_per_atom": 1.9, "centre_eV": -9.49, "lower_mark_eV": -10.6, "upper_mark_eV": -9.4}, "Te 5p": {"electrons_per_atom": 5.3, "centre_eV": -1.21, "lower_mark_eV": -1.9, "upper_mark_eV": -0.6}}, "shares_within_0.3_eV_of_the_valence_band_top_percent": {"Te 5p": 85, "Ba 5d": 6, "O 2p": 5, "the rest": 3}, "shares_within_0.3_eV_of_the_conduction_band_bottom_percent": {"Ba 5d": 76, "Te 5p": 3, "Te 5s": 2, "O 2p": 1, "the rest": 18}, "shares_of_the_highest_filled_state_percent": {"Te 5p": 89, "O 2p": 7, "Ba 5d": 1, "the rest": 3}, "shares_of_the_lowest_empty_state_percent": {"Ba 5d": 65, "Te 5s": 5, "the rest": 30}}, "structure": {"cell": {"a": 4.503, "b": 15.529, "c": 7.578}, "sites": [["Ba", "4a", 0, 0, 0], ["Ba", "4c", 0, 0.3102, 0.25], ["O", "4c", 0, 0.8896, 0.25], ["Te", "4c", 0, 0.6281, 0.25]], "relaxed_in": "r²SCAN+rVV10", "starting_structure": "a calculated one from the Open Quantum Materials Database"}, "ground_state": {"method": "r²SCAN+rVV10", "program": "our DFT code", "energy_above_hull_meV_per_atom": 92, "magnetic_order": "none"}, "notes_on_the_results": {"notes": ["The highest energy at which Ba 5p holds most of the states is −10.89 eV, and the next band begins 1.05 eV above that.", "The remaining notes are on the crystal's structure and ground state.", "The crystal's relaxation began in space group Cmc2_1 with 8 atoms in the primitive cell, and ended within 0.03 Å of the higher symmetry of space group Cmcm.", "The crystal lies 92 meV per atom above another structure of this formula, a measured one (COD 1562112) in space group P4/nmm."]}, "run_times": {"this_property": ["Our DFT code, r²SCAN+rVV10 single point with density of states, 2 runs (8 atoms, 144 k-points, 1,352-point k-mesh for the density of states): 31 to 34 s each on 16 vCPUs (AMD EPYC).", "Of these, the runs added for the analysis of the shells (methods run: r²SCAN+rVV10) used 9.1 vCPU-minutes.", "Of these, the runs added for the analysis of the band edges (methods run: r²SCAN+rVV10) used 8.3 vCPU-minutes.", "A calculation may also rest on runs that weren't added for it."]}}